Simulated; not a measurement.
{"formula": "Au2Se3", "space_group": "C2/c", "property": "relaxed structure and formation energy", "method": {"name": "r²SCAN+rVV10", "program": "dft"}, "notes": ["The values with spin–orbit coupling rest on a further run, with no atom moved. All the others leave it out.", "The hull is built from a list of measured and predicted phases of these elements, in the same method. Most of those were relaxed by a learned potential and then loosely by DFT, which in a few left the potential's cell as it was.", "In our tests the cohesive energies of 22 transition metals missed by 0.4 eV per atom on average, and a compound carries its elements' errors in proportion.", "A label such as Se1 counts that element's sites, in the structure's order.", "The formation energy is relative to fcc Au and trigonal Se.", "Our list of phases has no other structure of this formula, so none was compared."], "caution": "Some of these results are doubtful; see the notes after them.", "values": {"formation_energy_eV_per_atom": 0.02, "energy_above_hull_meV_per_atom": 91, "cohesive_energy_eV_per_atom": 3.13, "band_gap_eV": 0.13, "gap_is_direct": false, "least_direct_gap_eV": 0.2, "density_g_per_cm3": 8.53, "volume_Å3_per_atom": 24.55, "magnetic_order": "none", "formation_energy_with_spin_orbit_eV_per_atom": 0.011, "band_gap_with_spin_orbit_eV": 0.13, "least_direct_gap_with_spin_orbit_eV": 0.22, "dimensions_of_bonding": 3, "is_polar": false, "nearest_neighbours_Å": {"Au–Se": 2.48}, "neighbours": {"Au": "4 Se at 2.48 to 2.52 Å [AuSe₄ square, angles 81 to 102°]", "Se1": "2 Au at 2.49 Å (113° apart)", "Se2": "3 Au (1 at 2.48, 1 at 2.51 and 1 at 2.52 Å)"}, "shortest_distances_of_other_pairs_Å": {"Au–Au": 3.66}, "lowest_mixture_of_other_formulas": [{"formula": "AuSe", "space_group": "C2/m", "share_of_atoms": 0.8, "formation_energy_eV_per_atom": -0.088, "structure_is_from": "the Materials Project"}, {"formula": "Se", "share_of_atoms": 0.2}], "energy_above_that_mixture_meV_per_atom": 91}, "measured": ["Measured on Au2Se3 (amorphous): density 4.65 g/cm³."], "structure": {"cell": {"a": 14.227, "b": 5.846, "c": 7.311, "beta": 126.14}, "sites": [["Au", "8f", 0.1619, -0.0084, 0.3119], ["Se", "4e", 0, 0.2272, 0.25], ["Se", "8f", 0.1514, 0.2904, 0.052]], "relaxed_in": "r²SCAN+rVV10", "before_relaxation": {"source": "a calculated one from the Alexandria database", "space_group": "C2/c", "cell": {"a": 12.333, "b": 5.942, "c": 8.632, "beta": 120.84}, "sites": [["Au", "8f", 0.1739, 0.0077, 0.3379], ["Se", "4e", 0, 0.2908, 0.25], ["Se", "8f", 0.148, 0.2305, 0.0643]]}}, "notes_on_the_results": {"notes": ["DFT reaches this structure both by itself and after a learned potential has taken the relaxation's first steps. No distortion of lower symmetry was looked for, except any that an order of spins or orbitals brings, so the crystal may be unstable against one.", "With a gap as narrow as this crystal's, r²SCAN+rVV10 can put the wrong valley lowest, as it does in Ge.", "In a separate calculation of its elastic constants at 0 K, a strain lowered the structure's energy, so it came out mechanically unstable. These values are for it undistorted.", "The crystal's relaxation moved far from the starting structure.", "Through its 4 Se, Au shares an edge with 1 Au, and corners with 5 Au (Au–Se–Au 94 to 117°).", "No moments survive from a start with parallel spins.", "The band gap is indirect, from a point near k = (1, 0.33, 0) to a point near k = (0.42, 0, 0.17). The least direct gap lies at a point near k = (1, 0.23, 0). Here k is in the reciprocal axes of the conventional cell.", "Spin–orbit coupling changes the gap by at most a third, and on average narrows the direct gaps by under a third of the least one, so the bands are taken not to be inverted by it.", "In r²SCAN+rVV10, a gap as narrow as this crystal's is often half the real one, or less."], "on_the_method": {"known_error": "On compounds with a large volume per atom in our tests, it missed measured formation enthalpies by 0.06 eV per atom and volumes by 1.7% on average. Its competing phases and elements may have used any of our builds. Put on one zero, their energies agreed within 0.13 meV per atom in nine of ten, but about one magnetic run in fifty ended in another state."}}, "run_times": {"relaxation_and_ground_state": ["The learned potential PET-MAD, first guess at the structure, which DFT may not use (10 atoms): 23 s on 4 vCPUs (AMD EPYC).", "r²SCAN+rVV10 single point, 5 runs (10 atoms): from 12 s (60 k-points, light settings) to 21 s (45 k-points, spin-polarised) on 4 vCPUs (AMD EPYC), summing to 81 s.", "r²SCAN+rVV10 single point, 3 runs (10 atoms): from 10 s to 12 s (both of those: 240 k-points) on 16 vCPUs (AMD EPYC), summing to 32 s.", "r²SCAN+rVV10 relaxation, 4 runs (10 atoms): from 7 s (72 k-points, 2 steps) to 25 s (160 k-points, 9 steps) on 16 vCPUs (AMD EPYC), summing to 63 s.", "r²SCAN+rVV10 single point with band energies, 2 runs (10 atoms, 120 k-points): 12 s (bands at 58 k-points) and 17 s (bands at 155 k-points) on 16 vCPUs (AMD EPYC).", "r²SCAN+rVV10 single point with band energies (10 atoms, 120 k-points, bands at 15 k-points): 23 s on 4 vCPUs (AMD EPYC).", "r²SCAN+rVV10+SOC single point with band energies, 2 runs (10 atoms, 60 k-points): 17 s (bands at 14 k-points) and 28 s (with a search for the band edges over many further k-points) on 16 vCPUs (AMD EPYC).", "Together these used 54 vCPU-minutes."]}}